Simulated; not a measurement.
{"formula": "Cs4RbK3I8", "space_group": "R-3m", "property": "electric field gradients and quadrupole couplings", "method": {"name": "r²SCAN+rVV10", "program": "dft", "known_error": "In our tests on 74 crystals, 83 quadrupole couplings of various elements lay typically 10% from the measured ones, and within 25% four times in five, though small ones can be far off."}, "notes": ["The gradients are for atoms at rest. Vzz is the tensor's principal value of largest size. A coupling is the size of eQVzz/h, for the isotope's tabulated quadrupole moment Q (Stone, IAEA, INDC(NDS)-0833, 2021). A site's number counts its element's sites in the structure's order.", "Spin–orbit coupling is left out, which can move the gradients at and beside I. In our tests it moved some heavy elements' by next to nothing, and Bi's in Bi₂Se₃ by over half.", "The remaining notes are on the crystal's structure and ground state.", "The gap of a halide in r²SCAN+rVV10 is typically 25 to 35% too narrow, by our tests.", "With spin–orbit coupling a gap in r²SCAN+rVV10 is usually too narrow, so it needn't be nearer the real one than the gap without."], "values": {"sites": {"Cs1": {"Vzz_1e21_V_per_m2": -3.03, "asymmetry": 0.0, "isotope": "133Cs", "quadrupole_coupling_size_MHz": 0.252, "highest_NQR_line_MHz": 0.054}, "Cs2": {"Vzz_1e21_V_per_m2": -2.52, "asymmetry": 0.26, "isotope": "133Cs", "quadrupole_coupling_size_MHz": 0.209, "highest_NQR_line_MHz": 0.044}, "Rb": {"Vzz_1e21_V_per_m2": 1.1, "asymmetry": 0.0, "isotope": "87Rb", "quadrupole_coupling_size_MHz": 3.54, "highest_NQR_line_MHz": 1.77}, "K": {"Vzz_1e21_V_per_m2": 0.34, "asymmetry": 0.35, "isotope": "39K", "quadrupole_coupling_size_MHz": 0.492, "highest_NQR_line_MHz": 0.251}, "I1": {"Vzz_1e21_V_per_m2": -0.3, "asymmetry": 0.0, "Vzz_axis": "along c", "isotope": "127I", "quadrupole_coupling_size_MHz": 5.07, "highest_NQR_line_MHz": 1.52}, "I2": {"Vzz_1e21_V_per_m2": -1.79, "asymmetry": 0.17, "Vzz_axis": "along its bonds to Cs and Rb", "isotope": "127I", "quadrupole_coupling_size_MHz": 29.8, "highest_NQR_line_MHz": 8.88}}}, "structure": {"cell": {"a": 10.375, "c": 25.814}, "sites": [["Cs", "3a", 0, 0, 0], ["Cs", "9e", 0.5, 0, 0], ["Rb", "3b", 0, 0, 0.5], ["K", "9d", 0.5, 0, 0.5], ["I", "6c", 0, 0, 0.2414], ["I", "18h", 0.1639, 0.8361, 0.0909]], "relaxed_in": "r²SCAN+rVV10", "starting_structure": "a calculated one from the Alexandria database"}, "ground_state": {"method": "r²SCAN+rVV10", "program": "dft", "energy_above_hull_meV_per_atom": 27, "magnetic_order": "none"}, "notes_on_the_results": {"notes": ["By Löwdin's projections, I1's p orbital along the axis of Vzz holds 1.85 electrons, and the two across it 1.86 each on average; I2's p orbital along the axis of Vzz holds 1.86 electrons, and the two across it 1.86 each on average. These counts move charge from anions to cations, so they compare only between sites with like neighbours, and to about 0.03 electron. In our tests an imbalance of under 0.2 electron followed the gradient poorly."]}, "run_times": {"this_property": ["r²SCAN+rVV10 single point with electric field gradients (16 atoms, 4×4×4 k-mesh): 18 s on 16 vCPUs (Intel Xeon).", "r²SCAN+rVV10 single point (16 atoms, 4×4×4 k-mesh): 28 s on 16 vCPUs (Intel Xeon).", "Together these used 12 vCPU-minutes."]}}